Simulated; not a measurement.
{"formula": "Ca2CuAu3Ge4", "space_group": "P-4m2", "property": "orbital make-up of the electronic states", "method": {"name": "r²SCAN, with Löwdin's projections of the states", "program": "our DFT code", "known_error": "In our tests on 61 crystals, our DFT code and VASP agreed within 0.05 eV on a centre and 1 point on a share nine times in ten, but another choice of orbitals often changes a share by 10 to 60% of itself, and typically moves a centre by 0.1 eV, or by 0.3 for an early metal's d and 0.7 for a metal's p."}, "notes": ["Our DFT code projects the states on free atoms' orbitals, made orthogonal by Löwdin's method, and our own script averages over energy, so counts and shares are approximate.", "A shell's centre is the mean energy of the middle 80% of its filled states, over all its element's atoms, and its marks are the means around their 10% and 90% points. Its count includes its share of the bonds, so a formally empty shell has one too.", "Energies are from the Fermi level, and states are counted down to −12 eV, or −17 for Ge 4s and Ge 4p. A shell may have gaps between its marks, so its centre is a mean and needn't be a level. Weight in a distant band can pull a mark far out, and the centre too.", "Densities of states are of both spins, and are converged to about 5%, except beside narrow peaks and in dips. Those at the Fermi level are averaged over about 0.1 eV, so beside a steep edge they take in its tail.", "The rest of the states lies in shells that aren't named, such as most elements' outer s, or in no orbital, as between the atoms. Most metals' empty p shells aren't projected on, so their neighbours' counts and shares take in part of that weight.", "The empty d shell of Ca is projected on for the shares, and not for the counts.", "The d shell of Ca is wide enough to take in part of the neighbours' states, so its weight at the Fermi level can be too high.", "These states are calculated without spin–orbit coupling, which would split Au 5d."], "structure": {"cell": {"a": 4.253, "c": 10.93}, "sites": [["Ca", "2g", 0, 0.5, 0.2356], ["Cu", "1a", 0, 0, 0], ["Au", "1b", 0.5, 0.5, 0], ["Au", "2g", 0, 0.5, 0.6441], ["Ge", "1c", 0.5, 0.5, 0.5], ["Ge", "1d", 0, 0, 0.5], ["Ge", "2g", 0, 0.5, 0.8721]], "relaxed_in": "r²SCAN", "starting_structure": "a calculated one from the Alexandria database"}, "values": {"filled_shells": {"Cu 3d": {"electrons_per_atom": 9.7, "centre_eV": -3.03, "lower_mark_eV": -3.7, "upper_mark_eV": -2.0}, "Au 5d": {"electrons_per_atom": 9.6, "centre_eV": -5.35, "lower_mark_eV": -6.5, "upper_mark_eV": -3.5}, "Ge 4s": {"electrons_per_atom": 1.6, "centre_eV": -8.57, "lower_mark_eV": -11.0, "upper_mark_eV": -2.3}, "Ge 4p": {"electrons_per_atom": 3.3, "centre_eV": -3.31, "lower_mark_eV": -6.8, "upper_mark_eV": -0.5}}, "states_at_the_fermi_level_per_eV_per_atom": 0.33, "mean_states_per_eV_per_atom_in_ranges_from_the_fermi_level": {"−1.5 to 0 eV": 0.45, "−0.3 to 0 eV": 0.4, "0 to 0.3 eV": 0.34, "0 to 1.5 eV": 0.26}, "shares_at_the_fermi_level_percent": {"Ge 4p": 53, "Ca 3d": 14, "Au 5d": 10, "Ge 4s": 7, "Cu 3d": 5, "the rest": 11}, "states_at_the_fermi_level_per_eV_per_atom_of_its_element": {"Ca 3d": 0.24, "Cu 3d": 0.16, "Au 5d": 0.11, "Ge 4s": 0.055, "Ge 4p": 0.44}}, "ground_state": {"method": "r²SCAN", "program": "our DFT code", "energy_above_hull_meV_per_atom": 58, "magnetic_order": "none"}, "notes_on_the_results": {"notes": ["Within 1.5 eV of the Fermi level the density of states, per eV and atom and averaged over about 0.1 eV, is highest (0.49) at −1.25 eV. Within 1.5 eV of the Fermi level it is lowest (0.14) at +1.20 eV."]}, "run_times": {"this_property": ["Our DFT code, r²SCAN single point with density of states, 2 runs (10 atoms, 256 k-points, 1,536-point k-mesh for the density of states): 35 to 39 s each on 16 vCPUs (AMD EPYC).", "Of these, the runs added for the analysis of the shells (methods run: r²SCAN) used 9.3 vCPU-minutes.", "Of these, the runs added for the analysis of the Fermi level (methods run: r²SCAN) used 10 vCPU-minutes.", "A calculation may also rest on runs that weren't added for it."]}}